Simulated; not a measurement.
{"formula": "Cu4O3", "space_group": "I4_1/amd", "property": "surface energy and band edges", "of": {"face": "(1 0 1)", "terminations": ["2 O, with 4 Cu at 0.66 Å beneath it as cut", "O, with 4 Cu at 0.58 Å beneath it as cut"]}, "method": {"name": "r²SCAN on a slab", "program": "dft"}, "notes": ["The cut breaks 9.1 Cu–Cu (2.89 to 2.91 Å) and 9.1 Cu–O (1.83 to 1.98 Å) bonds per nm², for the two new faces together.", "The slab's two sides differ, so its energy and stress are their means, and any pair of numbers is in the order of the terminations.", "The slab is bare and stoichiometric. A learned potential (PET-OMat) chose its cut and starting positions, from which r²SCAN relaxed it, with its middle held.", "The remaining notes are on the crystal's structure and ground state.", "r²SCAN binds monovalent Cu in oxides too weakly against divalent Cu and the metal, by about 0.1 eV for each Cu atom in our test against measurement. So it makes Cu₂O unstable against CuO and Cu, though the real one is stable.", "r²SCAN can choose the wrong magnetic order, or give one to a crystal that really has none."], "caution": "Some of these results are doubtful; see the notes after them.", "structure": {"origin_choice": 2, "cell": {"a": 5.799, "c": 9.845}, "sites": [["Cu", "8c", 0, 0, 0], ["Cu", "8d", 0, 0, 0.5], ["O", "4a", 0, 0.75, 0.125], ["O", "8e", 0, 0.25, 0.1366]], "relaxed_in": "r²SCAN", "starting_structure": "a measured one from the Crystallography Open Database", "slab": {"atoms": 140, "thickness_A": 25.0, "surface_cell": {"a": 6.42, "b": 10.39, "gamma": 96.3}}}, "values": {"mean_surface_energy_J_per_m2": null, "ionisation_energy_eV": null, "electron_affinity_eV": null}, "ground_state": {"method": "r²SCAN", "program": "dft", "energy_above_hull_meV_per_atom": 13, "magnetic_order": "antiferromagnetic"}, "notes_on_the_results": {"notes": ["The slab, or the cell that it's set against, may not have kept the crystal's state of spins and orbitals, since the slab has under a quarter of that cell's gap. So its figures are unreliable, and none is given as a value.", "The remaining notes are on the crystal's structure and ground state.", "In its magnetic order, a distortion strains the crystal by up to 0.4% and shifts atoms by up to 0.02 Å, which is averaged out in the structure that is given.", "Without a U, the gap in r²SCAN of a compound with moments on an open d shell can be several times too narrow."], "on_the_method": {"known_error": "None applies, since it gives no value."}}, "run_times": {"this_property": ["The learned potential PET-OMat, first guess at the structure, which DFT may not use (28 atoms): 13 s on 4 vCPUs (Intel Xeon).", "The learned potential PET-OMat, screening and relaxations of candidate slabs, 4 runs: from 73 s (at most 96 atoms, 1 face) to 5.7 min (at most 96 atoms, 5 faces) on 16 vCPUs, summing to 13 min.", "r²SCAN single point, 8 runs (spin-polarised): from 7.1 min (28 atoms, 702 k-points) to 4.8 h (140 atoms, 54 k-points, cell with vacuum) on 32 vCPUs, summing to 14 h.", "r²SCAN single point, 11 runs (spin-polarised): from 52 s (28 atoms, 108 k-points) to 31 min (84 atoms, 20 k-points, cell with vacuum) on 16 vCPUs, summing to 1.9 h.", "r²SCAN relaxation in a fixed cell, 7 runs (spin-polarised, cell with vacuum): from 12 min (56 atoms, 12 k-points, 7 steps) to 4.6 h (112 atoms, 6 k-points, 13 steps) on 16 vCPUs, summing to 10 h.", "r²SCAN relaxation in a fixed cell, 2 runs (spin-polarised, cell with vacuum): 3.8 h (168 atoms, 6 k-points, 8 steps) and 5.3 h (140 atoms, 24 k-points, 4 steps) on 32 vCPUs (AMD EPYC).", "HSE06 single point with band energies (28 atoms, 32 k-points, bands at 1 k-point, spin-polarised): 6.2 min on 32 vCPUs (AMD EPYC).", "r²SCAN single point with band energies (28 atoms, 32 k-points, bands at 1 k-point, spin-polarised): 61 s on 4 vCPUs (AMD EPYC).", "r²SCAN single point with band energies, 3 runs (spin-polarised): from 32 s (28 atoms, 64 k-points, bands at 1 k-point) to 38 min (84 atoms, 20 k-points, bands at 16 k-points, cell with vacuum) on 16 vCPUs, summing to 66 min.", "r²SCAN single point with band energies (168 atoms, 9 k-points, bands at 12 k-points, spin-polarised, cell with vacuum): 76 min on 32 vCPUs (AMD EPYC).", "HSE06 single point, out of memory (84 atoms, 8 k-points, spin-polarised, cell with vacuum): 43 s on 32 vCPUs (AMD EPYC).", "r²SCAN relaxation in a fixed cell, with its SCF unconverged, 2 runs (84 atoms, 12 k-points, spin-polarised, cell with vacuum, 9 steps): 2.6 to 3.8 h each on 16 vCPUs (AMD EPYC).", "r²SCAN relaxation in a fixed cell, out of memory (84 atoms, 12 k-points, spin-polarised, cell with vacuum): 5 s on 32 vCPUs (AMD EPYC).", "HSE06 single point, unfinished, 2 runs (56 atoms, 6 k-points, spin-polarised, cell with vacuum): 18 h each on 16 vCPUs (AMD EPYC).", "Together these used 1688 vCPU-hours.", "These runs were for 5 cuts of its faces together."]}}